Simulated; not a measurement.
{"material": "amorphous Zr₀.₆Tm₀.₄O₁.₈ on 4H-SiC", "family": "amorphous insulators on GaN and silicon carbide", "design": {"channel": "4H-SiC", "host": "Zr", "guest": "Tm", "share": 0.4, "nitrogen": 0}, "what": "one cell of amorphous Zr₀.₆Tm₀.₄O₁.₈", "formula": "Tm14Zr21O63", "method": "Quenched from the melt with the learned potential PET-MAD, which also gave the vibrations, and relaxed with its cell in r²SCAN (our DFT code). The gap with vibrations is from one snapshot, so its difference from the gap at rest is noisy. A gap is at Γ. It passes over one filled level for every 20 anions, and up to as many empty ones that are spread over fewer than ten atoms. The optical permittivity is from r²SCAN in VASP.", "check_against_measurements": {"summary": "Barriers for holes were compared with 18 photoemission values from three groups, mostly of simple oxides on GaN. A change of insulator within one group's values was 0.63 eV off, against 1.03 eV for predicting no change, but among the metal oxides alone it was hardly better than predicting no change. Barriers for electrons failed the same check (1.6 eV off, no better than no change), and oxynitrides, the interface's own dipole and the other properties are unchecked.", "properties": {"barrier for holes": {"bar": "missed, with an error in a change of 0.63 eV, where 0.5 was allowed and predicting no change gives 1.03", "least_change_taken_as_resolved": "0.65 eV"}}, "failed": {"barrier for electrons": "an error in a change of 1.63 eV, against a bar of 0.50 and 1.60 for predicting no change"}}, "known_limit": "Against 12 measured cases on GaN and SiC, ten of this method's conduction edges were within about 0.8 eV, as often high as low. MgO's was about 3 eV too low, and that of an oxide of Al and Ti 1.5 eV too high. So a change in the barrier for electrons between insulators was no better than predicting none. Where our DFT code holds a lanthanide's 4f shell in the core, it uses pslibrary's PAW files with an added f projector. That projector was set by agreement with VASP, so a repeat in VASP isn't wholly independent.", "caveats": ["The learned potential treated Tm as Lu. DFT has Tm with its 4f shell in the core, so the edges leave out any 4f levels.", "By our own rule, a cell is partly crystallised if its cations' strongest Bragg peak is over half a perfect crystal's. Glassy ones have 0.15 to 0.4 of it, and some lie between.", "The hybrid's gaps of these glasses can miss those of real films by about 2 eV either way. Silica's is 9.9 eV against a measured 8.9 (Afanas'ev and Stesmans, 2000), and MgO's barriers on GaN are 2.3 eV for holes and 0.1 for electrons, against a measured 1.2 and 2.8 (Supardan and colleagues, 2019)."], "quench_ps": 13.8, "partly_crystallised": false, "density_g_cm3": 6.55, "optical_permittivity_zz": 4.14, "gap_ev": {"r2scan": 4.462, "hse06": 5.537, "dielectric_dependent_pbe0": 6.22, "dielectric_dependent_pbe0_with_vibrations": 5.931}, "cations": {"Tm": {"anions_around": 6.357, "median_bond_angstrom": 2.225}, "Zr": {"anions_around": 6.286, "median_bond_angstrom": 2.116}}, "largest_force_left_ev_angstrom": 0.023, "structure_from_learned_potential": {"lattice_angstrom": [[11.013, 0.0, 0.0], [0.0, 11.013, 0.0], [0.0, 0.0, 11.013]], "sites_fractional": [["Tm", 0.6192, 0.8467, 0.3527], ["Tm", 0.1778, 0.9637, 0.4318], ["Tm", 0.016, 0.6635, 0.0943], ["Zr", 0.9254, 0.9003, 0.939], ["Zr", 0.7528, 0.4706, 0.0159], ["O", 0.3176, 0.2947, 0.8325], ["O", 0.8349, 0.0711, 0.5949], ["Tm", 0.6446, 0.9896, 0.0828], ["O", 0.0697, 0.0257, 0.5945], ["O", 0.3315, 0.5412, 0.7913], ["O", 0.3025, 0.1273, 0.5003], ["O", 0.017, 0.0184, 0.8385], ["O", 0.7738, 0.9151, 0.8157], ["Tm", 0.9195, 0.986, 0.2211], ["O", 0.8573, 0.3192, 0.0724], ["O", 0.7374, 0.8405, 0.5198], ["O", 0.7478, 0.8965, 0.222], ["O", 0.883, 0.7151, 0.9389], ["Zr", 0.6737, 0.071, 0.7445], ["O", 0.4831, 0.1093, 0.7163], ["Zr", 0.4227, 0.9883, 0.8653], ["O", 0.4455, 0.7289, 0.2606], ["Tm", 0.3358, 0.8813, 0.1793], ["O", 0.3335, 0.0143, 0.0225], ["Zr", 0.4474, 0.0772, 0.3749], ["O", 0.4674, 0.9139, 0.4766], ["Zr", 0.9869, 0.1859, 0.6454], ["Zr", 0.6597, 0.7599, 0.83], ["O", 0.0517, 0.515, 0.6967], ["O", 0.3448, 0.7569, 0.0325], ["O", 0.5038, 0.9745, 0.2247], ["O", 0.105, 0.7821, 0.8622], ["O", 0.6632, 0.6594, 0.3837], ["O", 0.5572, 0.388, 0.7805], ["O", 0.3739, 0.5264, 0.0233], ["Zr", 0.2744, 0.3312, 0.4198], ["Zr", 0.9664, 0.6522, 0.7828], ["O", 0.388, 0.6522, 0.5203], ["O", 0.113, 0.2867, 0.5422], ["O", 0.179, 0.3015, 0.2595], ["Zr", 0.731, 0.3623, 0.7141], ["O", 0.6582, 0.4777, 0.5848], ["O", 0.8665, 0.5586, 0.1401], ["O", 0.6578, 0.2162, 0.615], ["Zr", 0.2673, 0.6762, 0.8981], ["Tm", 0.1547, 0.4078, 0.8362], ["Zr", 0.2996, 0.6425, 0.355], ["Zr", 0.7456, 0.2076, 0.4458], ["O", 0.1355, 0.3368, 0.0266], ["O", 0.6322, 0.5284, 0.172], ["Tm", 0.5178, 0.6634, 0.0872], ["O", 0.6914, 0.3447, 0.3372], ["O", 0.0074, 0.8548, 0.1026], ["O", 0.2752, 0.0461, 0.2746], ["O", 0.1121, 0.5718, 0.9416], ["O", 0.1869, 0.5016, 0.4465], ["Zr", 0.2422, 0.4413, 0.137], ["Zr", 0.7195, 0.6497, 0.5558], ["O", 0.8342, 0.0304, 0.0324], ["O", 0.2434, 0.8601, 0.5822], ["O", 0.7952, 0.6772, 0.7252], ["O", 0.3779, 0.2992, 0.0913], ["O", 0.6278, 0.6024, 0.9321], ["O", 0.5495, 0.8976, 0.7447], ["Tm", 0.2332, 0.1587, 0.1116], ["Zr", 0.9034, 0.9079, 0.5483], ["Zr", 0.0159, 0.4591, 0.5115], ["O", 0.3671, 0.3553, 0.5797], ["O", 0.0412, 0.123, 0.1192], ["O", 0.5828, 0.8323, 0.9931], ["O", 0.882, 0.5908, 0.4961], ["O", 0.5822, 0.0751, 0.9148], ["O", 0.9494, 0.4204, 0.3482], ["O", 0.6324, 0.0796, 0.3949], ["O", 0.9896, 0.9128, 0.3916], ["O", 0.6052, 0.3484, 0.0265], ["O", 0.0427, 0.259, 0.7972], ["Zr", 0.3392, 0.1946, 0.6731], ["Tm", 0.9369, 0.1919, 0.9517], ["Tm", 0.9774, 0.2833, 0.2208], ["Zr", 0.4522, 0.3824, 0.9301], ["O", 0.2257, 0.8051, 0.3272], ["O", 0.3302, 0.8239, 0.7922], ["O", 0.8871, 0.1535, 0.3345], ["O", 0.8754, 0.3245, 0.5796], ["O", 0.3667, 0.4698, 0.2882], ["O", 0.5609, 0.6842, 0.679], ["Tm", 0.5327, 0.3658, 0.2176], ["Tm", 0.4659, 0.5073, 0.647], ["O", 0.8275, 0.4561, 0.8454], ["Tm", 0.7804, 0.5211, 0.3108], ["O", 0.4344, 0.2539, 0.3469], ["Zr", 0.4217, 0.8098, 0.616], ["Zr", 0.1497, 0.9137, 0.735], ["O", 0.2647, 0.0543, 0.7753], ["O", 0.7952, 0.1976, 0.8069], ["O", 0.9952, 0.8005, 0.666], ["O", 0.1695, 0.5946, 0.2009]]}, "structure_after_r2scan": {"lattice_angstrom": [[10.821, 0.126, -0.084], [0.126, 11.166, 0.305], [-0.084, 0.305, 11.107]], "sites_fractional": [["Tm", 0.6205, 0.8418, 0.3481], ["Tm", 0.1791, 0.9695, 0.4244], ["Tm", 0.0194, 0.6712, 0.0893], ["Zr", 0.9224, 0.9092, 0.9316], ["Zr", 0.7535, 0.4783, 0.0244], ["O", 0.3137, 0.2902, 0.8344], ["O", 0.8255, 0.0667, 0.5984], ["Tm", 0.6363, 0.9834, 0.0718], ["O", 0.0661, 0.0305, 0.5831], ["O", 0.3421, 0.5335, 0.799], ["O", 0.3018, 0.1398, 0.4864], ["O", 0.0075, 0.0134, 0.8112], ["O", 0.768, 0.9133, 0.8175], ["Tm", 0.9187, 0.9877, 0.2127], ["O", 0.8429, 0.3261, 0.1058], ["O", 0.7431, 0.8349, 0.5143], ["O", 0.7476, 0.8931, 0.2143], ["O", 0.8851, 0.7243, 0.9357], ["Zr", 0.6612, 0.0696, 0.7325], ["O", 0.468, 0.1077, 0.7081], ["Zr", 0.419, 0.9849, 0.8576], ["O", 0.4482, 0.7308, 0.2561], ["Tm", 0.3338, 0.885, 0.1736], ["O", 0.3356, 0.0207, 0.0147], ["Zr", 0.4496, 0.077, 0.3679], ["O", 0.4654, 0.9117, 0.4668], ["Zr", 0.9803, 0.1687, 0.6808], ["Zr", 0.662, 0.7599, 0.8243], ["O", 0.0456, 0.5192, 0.703], ["O", 0.3265, 0.757, 0.0339], ["O", 0.5054, 0.977, 0.2208], ["O", 0.1065, 0.7873, 0.86], ["O", 0.6696, 0.6567, 0.3858], ["O", 0.5585, 0.386, 0.7833], ["O", 0.3775, 0.5315, 0.026], ["Zr", 0.2978, 0.3338, 0.4121], ["Zr", 0.977, 0.6638, 0.7828], ["O", 0.3847, 0.6549, 0.5185], ["O", 0.13, 0.2842, 0.6099], ["O", 0.1864, 0.303, 0.2634], ["Zr", 0.7309, 0.3537, 0.7161], ["O", 0.6622, 0.4803, 0.5896], ["O", 0.8763, 0.5615, 0.1439], ["O", 0.6519, 0.2226, 0.612], ["Zr", 0.2708, 0.6721, 0.8974], ["Tm", 0.1425, 0.3985, 0.8384], ["Zr", 0.2993, 0.6432, 0.3525], ["Zr", 0.7475, 0.2028, 0.4495], ["O", 0.1347, 0.3488, 0.0332], ["O", 0.6373, 0.5325, 0.1746], ["Tm", 0.5136, 0.6661, 0.0854], ["O", 0.6961, 0.3466, 0.3434], ["O", 0.008, 0.8617, 0.0961], ["O", 0.2755, 0.0493, 0.265], ["O", 0.1111, 0.5747, 0.9359], ["O", 0.1919, 0.4928, 0.449], ["Zr", 0.2433, 0.4442, 0.1384], ["Zr", 0.7313, 0.6464, 0.5565], ["O", 0.8278, 0.0357, 0.0259], ["O", 0.244, 0.863, 0.5761], ["O", 0.7994, 0.6688, 0.7304], ["O", 0.3776, 0.3042, 0.0913], ["O", 0.6333, 0.6113, 0.9361], ["O", 0.5501, 0.8995, 0.7318], ["Tm", 0.2318, 0.1659, 0.0994], ["Zr", 0.9038, 0.9166, 0.5369], ["Zr", 0.0255, 0.4452, 0.5277], ["O", 0.3803, 0.353, 0.5764], ["O", 0.034, 0.1332, 0.1189], ["O", 0.5631, 0.8367, 0.9811], ["O", 0.8904, 0.58, 0.4976], ["O", 0.5787, 0.0743, 0.9023], ["O", 0.9554, 0.4046, 0.3689], ["O", 0.6364, 0.0773, 0.3973], ["O", 0.9937, 0.9127, 0.3841], ["O", 0.6034, 0.361, 0.0267], ["O", 0.0336, 0.2477, 0.8302], ["Zr", 0.3156, 0.2032, 0.6692], ["Tm", 0.8995, 0.2163, 0.9655], ["Tm", 0.9819, 0.2799, 0.2368], ["Zr", 0.4457, 0.3874, 0.9243], ["O", 0.227, 0.8073, 0.3252], ["O", 0.3338, 0.8187, 0.7872], ["O", 0.8891, 0.1439, 0.3411], ["O", 0.8827, 0.3148, 0.5948], ["O", 0.375, 0.47, 0.2888], ["O", 0.5636, 0.6832, 0.6777], ["Tm", 0.5406, 0.3698, 0.2133], ["Tm", 0.4673, 0.5076, 0.6442], ["O", 0.8233, 0.4139, 0.8682], ["Tm", 0.7894, 0.518, 0.3167], ["O", 0.4512, 0.2528, 0.3414], ["Zr", 0.4242, 0.8087, 0.6112], ["Zr", 0.1505, 0.9123, 0.724], ["O", 0.2537, 0.0512, 0.7705], ["O", 0.7959, 0.1833, 0.7988], ["O", 0.9969, 0.8021, 0.6552], ["O", 0.1724, 0.5953, 0.2021]]}, "run_times": ["r²SCAN and HSE06 on the channel's crystal in our DFT code (8 atoms): 8 s on 16 vCPUs (Intel Xeon).", "melt, quench and vibrations of the glass with PET-MAD, 6 runs (98 atoms): 2,028 to 2,115 s each on 4 vCPUs (AMD EPYC).", "r²SCAN relaxation of the glass in our DFT code, 6 runs (98 atoms): 185 to 569 s each on 16 vCPUs (AMD EPYC, Intel Xeon).", "levels of the glass in our DFT code, once with HSE06 and twice with dielectric-dependent PBE0, 6 runs (98 atoms): 231 to 616 s each on 16 vCPUs (AMD EPYC, Intel Xeon).", "melt and quench of the insulator on the channel with PET-MAD, 10 runs (278 atoms): 1,113 to 1,383 s each on 16 vCPUs (AMD EPYC, Intel Xeon).", "r²SCAN relaxation of the stack in our DFT code, 10 runs (374 atoms): 397 to 728 s each on 16 vCPUs (Intel Xeon)."]}